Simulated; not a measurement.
{"formula": "NbS2", "space_group": "R3m", "property": "thermal expansion", "method": {"name": "the quasi-harmonic approximation to first order (Grüneisen's relation), by finite displacements in r²SCAN+rVV10", "program": "The DFT code for the forces and stresses, with our own scripts for the phonons and their sums", "known_error": "In our test of r²SCAN+rVV10 on four simple layered crystals, none of them a halide, a metal or a magnet, the mean coefficient was up to 15% from the measured one, and an axis's up to a third."}, "notes": ["The phonons are frozen waves at the 7 distinct wavevectors of a superlattice 12.8 Å across, in supercells of up to 48 atoms, with the crystal pulled and pushed by up to 0.8%. The modes that bend and part the layers lie in a small part of the zone, so our own scripts interpolate the force constants to a dense mesh, leaving out the long-range field of any polar mode.", "The modes and the stiffness are kept as at 0 K, so above 300 K a real crystal's coefficient usually rises further than these do.", "The full quasi-harmonic approximation, which lets the crystal soften as it swells, is no surer than the first order. Here the full approximation takes each frequency as a straight line in the strain. In our test on seven cubic crystals, a fifth to a third of its rise over the first-order value came from that simplification.", "The listed modes are at the volume of 0 K, and their Grüneisen parameters are for pressure from all sides. A single mode's is less sure than a group's, above all at a low frequency.", "Left out are defects, melting and other changes of phase, and any anharmonicity beyond the modes' shift with strain.", "The spins are held in their order of 0 K at every temperature, so the change of volume as that order is lost, as in Invar, is left out too, as is their heat capacity.", "Heat's excitation of an ion's low-lying d or f levels isn't calculated, so where such levels are unequally filled the axes can be far off.", "A mean coefficient is over the directions, and at one temperature unless a range is named. The bulk moduli are Reuss's bound. Those at 0 and 300 K are the static lattice's at those temperatures' volumes, so they have only the softening that comes from swelling. The modes are grouped by frequency, and their Grüneisen parameters are weighted by heat capacity. Those, the thermal pressures and any compliances are at the volume of 0 K with zero-point motion, and the mean coefficient is the thermal pressure over three times the modulus there.", "Wavevectors q are in the reciprocal axes of the conventional cell.", "The remaining notes are on the crystal's structure and ground state.", "r²SCAN+rVV10 can choose the wrong magnetic order, or give one to a crystal that really has none."], "caution": "The crystal's structure or ground state is in some doubt; see the notes after the results.", "values": {"mean_linear_expansion_at_300_K_1e-6_per_K": 8.5, "expansion_by_axis_at_300_K_1e-6_per_K": {"a": 6.9, "b": 6.9, "c": 11.5}, "thermal_pressure_by_axis_at_300_K_MPa_per_K": {"a": 1.8, "b": 1.8, "c": 0.63}, "compliances_at_0_K_per_TPa": {"S11 + S12": 4.05, "S13": -0.73, "S33": 22.6}, "mean_linear_expansion_by_temperature_1e-6_per_K": {"100 K": 5.2, "200 K": 7.7, "300 K": 8.5, "400 K": 8.7, "500 K": 8.8, "700 K": 8.8, "1000 K": 8.6, "1300 K": 8.4}, "mean_linear_expansion_from_300_to_1000_K_1e-6_per_K": 8.7, "fully_quasi_harmonic_expansion_at_300_K_1e-6_per_K": 9.0, "electrons_part_of_expansion_1e-6_per_K": -0.3, "mean_gruneisen_parameter_at_300_K": 0.49, "mean_frequency_by_third_of_the_modes_cm-1": {"lowest": 129, "middle": 274, "highest": 340}, "gruneisen_parameter_by_third_of_the_modes": {"lowest": 0.7, "middle": 0.4, "highest": 0.4}, "part_of_mean_expansion_by_third_of_the_modes_1e-6_per_K": {"lowest": 4.5, "middle": 2.4, "highest": 1.9}, "thermal_pressure_at_300_K_MPa_per_K": 0.91, "zero_point_swelling_percent_of_volume": 0.41, "volume_at_300_K_Å3_per_atom": 19.92, "density_at_300_K_g_per_cm3": 4.36, "static_bulk_modulus_GPa": 37, "bulk_modulus_at_0_K_GPa": 36, "bulk_modulus_at_300_K_GPa": 34, "heat_capacity_at_constant_pressure_at_300_K_J_per_K_mol_atoms": 22.3, "specific_heat_at_300_K_J_per_g_K": 0.426, "electrons_part_of_heat_capacity_J_per_K_mol_atoms": 0.3, "calculated_wavevectors": [{"at": "Γ", "modes_as_cm-1_and_gruneisen_parameter": [[123, 0.5], [147, 0.2], [179, -0.17], [217, 0.67], [219, 0.61], [264, 0.39], [266, 0.5], [293, 0.47], [310, 0.3], [316, 0.3], [318, 0.39], [322, 0.35], [379, 0.2], [382, 0.4], [386, 0.45]]}, {"at": "q = (0, 0, 3/2)", "modes_as_cm-1_and_gruneisen_parameter": [[27, 5.8], [28, 6.2], [57, 7.6], [127, 0.8], [150, 0.4], [176, -0.27], [212, 0.42], [214, 0.39], [263, 0.35], [266, 0.46], [298, 0.64], [311, 0.34], [317, 0.31], [317, 0.33], [324, 0.43], [376, 0.17], [379, 0.3], [400, 0.48]]}, {"at": "q = (0, 1/4, 1/2)", "modes_as_cm-1_and_gruneisen_parameter": [[73, 2.0], [74, 1.7], [100, 0.4], [102, 0.4], [140, 0.0], [147, 0.0], [243, 0.46], [246, 0.43], [266, 0.42], [269, 0.38], [271, 0.36], [292, 0.27], [292, 0.28], [300, 0.3], [350, 0.37], [357, 0.39], [378, 0.29], [381, 0.37]]}, {"at": "q = (1/4, 0, 1/4)", "modes_as_cm-1_and_gruneisen_parameter": [[70, 1.2], [99, 0.1], [121, 0.7], [148, 0.1], [159, 0.2], [190, 0.11], [245, 0.53], [266, 0.42], [277, 0.41], [281, 0.37], [290, 0.3], [296, 0.47], [299, 0.23], [308, 0.38], [312, 0.49], [348, 0.32], [379, 0.36], [381, 0.42]]}, {"at": "q = (0, 1/4, 5/4)", "modes_as_cm-1_and_gruneisen_parameter": [[78, 2.4], [103, 0.6], [121, 0.7], [145, 0.0], [159, 0.2], [190, 0.09], [241, 0.36], [266, 0.46], [277, 0.41], [282, 0.41], [291, 0.34], [296, 0.47], [300, 0.32], [308, 0.37], [312, 0.5], [359, 0.48], [376, 0.24], [379, 0.35]]}, {"at": "q = (1/4, 1/4, 0)", "modes_as_cm-1_and_gruneisen_parameter": [[120, 0.7], [122, 0.7], [164, 0.2], [166, 0.3], [189, 0.06], [194, 0.11], [276, 0.42], [277, 0.43], [293, 0.38], [293, 0.4], [297, 0.39], [298, 0.45], [307, 0.49], [308, 0.42], [309, 0.54], [310, 0.41], [376, 0.34], [380, 0.39]]}, {"at": "q = (1/2, 0, 1/2)", "modes_as_cm-1_and_gruneisen_parameter": [[124, 0.5], [129, 0.8], [146, 0.2], [150, 0.4], [166, -0.3], [169, -0.2], [262, 0.35], [265, 0.5], [267, 0.36], [279, 0.33], [293, 0.5], [298, 0.61], [315, 0.36], [319, 0.34], [321, 0.4], [323, 0.47], [378, 0.32], [380, 0.39]]}]}, "measured": ["Measured: bulk modulus 57 GPa (3-layer polytype, powder X-ray diffraction in a diamond anvil cell to 14 GPa).", "Measured: density 4.4 g/cm³ (rhombohedral, 298 K)."], "structure": {"cell": {"a": 3.34, "c": 18.383}, "sites": [["Nb", "3a", 0, 0, 0], ["S", "3a", 0, 0, 0.2487], ["S", "3a", 0, 0, 0.4183]], "relaxed_in": "r²SCAN+rVV10", "starting_structure": "a calculated one from the Materials Project"}, "ground_state": {"method": "r²SCAN+rVV10", "program": "dft", "energy_above_hull_meV_per_atom": 0, "magnetic_order": "antiferromagnetic"}, "notes_on_the_results": {"notes": ["As a check, a set that samples the zone more coarsely (the 8 distinct wavevectors of a superlattice 10.0 Å across, in supercells of up to 72 atoms) gives a mean coefficient of 8.4 × 10⁻⁶/K and a mean Grüneisen parameter of 0.48. Along an axis the two sets' coefficients differ by up to 0.4 × 10⁻⁶/K.", "In the coarser set of wavevectors, the Grüneisen parameters of the groups of modes differ by up to 0.02, and their mean frequencies by up to 1%.", "Modes with a negative Grüneisen parameter cancel 1% of what the rest adds to the mean coefficient. In the coarser set that share is 1%.", "In DFT the crystal has no imaginary mode at the wavevectors that were calculated for these numbers, at the volume that it has at rest. The electrons are smeared by 0.25 eV, which can hide an instability that comes from states near the Fermi level.", "The modes are counted in a larger cell than the crystal's primitive one, so each listed wavevector also has those that are folded onto it.", "A separate calculation of its harmonic spectrum, by frozen waves, found no imaginary mode at its own wavevectors.", "The remaining notes are on the crystal's structure and ground state.", "In its magnetic order, a distortion shifts atoms by up to 0.01 Å, which is averaged out in the structure that is given.", "Calculated moments can open a gap as narrow as this crystal's in one that is really a metal, as r²SCAN's do in TaSe₂, though a real gap may also be wider."]}, "run_times": {"this_property": ["The learned potential PET-OMat, relaxation (6 atoms): 9 s on 4 vCPUs (Intel Xeon).", "r²SCAN+rVV10 single point, 754 runs (spin-polarised): from 20 s (12 atoms, 140 k-points) to 4.4 min (72 atoms, 24 k-points) on 16 vCPUs, summing to 21 h.", "Together these used 343 vCPU-hours."]}}